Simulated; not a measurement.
{"series": "On fluorinated wurtzite ZnO(10-10), with 11.9 F per nm², AlCl(CH₃)₂ hands one Cl after another to one Zn atom", "what_changes": "the number that the atom has already", "about": "These values are gathered from the members' own records, and the series may have further members that aren't given here. A pair of members is compared in the methods that have both. The methods disagree on it if two put it in opposite orders, each by more than any stated margin, and it's otherwise too close to tell if one is within that margin. Signs are counted likewise. A percentage is null where the mean size is within the margin. Agreement between methods doesn't show that they're right.", "quantities": [{"quantity": "the barrier from the lowest earlier minimum on the surface to the saddle, in eV", "methods_and_checks": ["A model of a step in thermal atomic layer etching. Materials and reagents are varied systematically, so this pair needn't be a known or workable etch. A star marks what is bound to the surface. Each gas is the one written molecule, though some would condense or form dimers, as those of Al and Ga do strongly. Plane-wave PAW DFT on slabs in the DFT code, with no zero-point terms. A learned potential proposed the structures, r²SCAN+rVV10 converged them, and any other method is a single point on those. This sort missed our check against the temperatures at which chlorosilanes begin to exchange Cl for F on fluoride powders, which tests only an order. Over 14 cases, the path's highest point over the free reagent in r²SCAN+rVV10 put 16 of 22 like pairs (73%) in the measured order, where the mark was 75% and chance gives 50%. No other reagent or sort of surface was tested. Si(CH₃)₄, which doesn't react, lay above SiCl₄ on 5 of the 5 fluorides that have both values, where the mark was 5 of 6. No single step's measured barrier was found. RPBE has no dispersion term, so can put a state that dispersion binds, as it does a large adsorbed molecule, far too high. The methods' agreement is therefore also counted without it. A search with twice the effort and another seed led DFT to a highest saddle or a product over 0.1 eV lower in 8 of 28 repeated cases (by up to 1.19 eV), and to another sort of outcome in 3. On bare oxides alone, it found a lower one in 4 of 7. "], "members": [{"member": "0", "note": "F* + AlCl(CH₃)₂ → Cl* + AlF(CH₃)₂. Al goes to a bridging F of the same Zn atom. The Al–F bond is already made at the path's start, and its forming may have a barrier. In r²SCAN+rVV10 this path's own products lie 1.3 eV above the saddle. It's on the prepared surface, which can rebuild to a lower form.", "r²SCAN+rVV10": 0.02, "HSE06-D3(BJ)": 0.05, "rev-vdW-DF2": 0.04, "RPBE": 0.14}, {"member": "1", "note": "F* + AlCl(CH₃)₂ → Cl* + AlF(CH₃)₂. Al goes to a bridging F of the same Zn atom. The Al–F bond is already made at the path's start, and its forming may have a barrier. In r²SCAN+rVV10 this path's own products lie 1.2 eV above the saddle. DFT also followed a path whose top lies 0.13 eV lower. It's on the prepared surface, which can rebuild to a lower form. Its own record lists a doubt.", "r²SCAN+rVV10": 0.14, "HSE06-D3(BJ)": 0.17, "rev-vdW-DF2": 0.14, "RPBE": 0.19}], "agreement": {"margin": 0.03, "all methods but RPBE": {"on_each_member's_sign": {"agree": 1, "disagree": 0, "too_close_to_tell": 1}, "on_each_pair's_order": {"agree": 1, "disagree": 0}}, "all methods": {"on_each_member's_sign": {"agree": 1, "disagree": 0, "too_close_to_tell": 1}, "on_each_pair's_order": {"agree": 1, "disagree": 0}}, "HSE06-D3(BJ) against r²SCAN+rVV10": {"on_each_member's_sign": {"agree": 1, "disagree": 0, "too_close_to_tell": 1}, "on_each_pair's_order": {"agree": 1, "disagree": 0}, "mean_difference": 0.03, "mean_absolute_difference_as_percent_of_the_mean_size": 37.5, "mean_absolute_difference_in_changes_between_members_as_percent_of_their_mean_size": 0.0}, "rev-vdW-DF2 against r²SCAN+rVV10": {"on_each_member's_sign": {"agree": 1, "disagree": 0, "too_close_to_tell": 1}, "on_each_pair's_order": {"agree": 1, "disagree": 0}, "mean_difference": 0.01, "mean_absolute_difference_as_percent_of_the_mean_size": 12.5, "mean_absolute_difference_in_changes_between_members_as_percent_of_their_mean_size": 16.7}, "RPBE against r²SCAN+rVV10": {"on_each_member's_sign": {"agree": 1, "disagree": 0, "too_close_to_tell": 1}, "on_each_pair's_order": {"agree": 1, "disagree": 0}, "mean_difference": 0.085, "mean_absolute_difference_as_percent_of_the_mean_size": 106.2, "mean_absolute_difference_in_changes_between_members_as_percent_of_their_mean_size": 58.3}}}, {"quantity": "the largest rise on the whole way from the reactants to the products, any desorption included, in eV", "methods_and_checks": ["A model of a step in thermal atomic layer etching. Materials and reagents are varied systematically, so this pair needn't be a known or workable etch. A star marks what is bound to the surface. Each gas is the one written molecule, though some would condense or form dimers, as those of Al and Ga do strongly. Plane-wave PAW DFT on slabs in the DFT code, with no zero-point terms. A learned potential proposed the structures, r²SCAN+rVV10 converged them, and any other method is a single point on those. This sort missed our check against the temperatures at which chlorosilanes begin to exchange Cl for F on fluoride powders, which tests only an order. Over 14 cases, the path's highest point over the free reagent in r²SCAN+rVV10 put 16 of 22 like pairs (73%) in the measured order, where the mark was 75% and chance gives 50%. No other reagent or sort of surface was tested. Si(CH₃)₄, which doesn't react, lay above SiCl₄ on 5 of the 5 fluorides that have both values, where the mark was 5 of 6. No single step's measured barrier was found. RPBE has no dispersion term, so can put a state that dispersion binds, as it does a large adsorbed molecule, far too high. The methods' agreement is therefore also counted without it. A search with twice the effort and another seed led DFT to a highest saddle or a product over 0.1 eV lower in 8 of 28 repeated cases (by up to 1.19 eV), and to another sort of outcome in 3. On bare oxides alone, it found a lower one in 4 of 7. "], "members": [{"member": "0", "note": "F* + AlCl(CH₃)₂ → Cl* + AlF(CH₃)₂. Al goes to a bridging F of the same Zn atom. The Al–F bond is already made at the path's start, and its forming may have a barrier. In r²SCAN+rVV10 this path's own products lie 1.3 eV above the saddle. It's on the prepared surface, which can rebuild to a lower form. In r²SCAN+rVV10 it is the leaving molecule's desorption (with any later settling of the surface), after the exchange, from the most strongly bound state that a separate search found, into which no path was calculated. Along the path alone it's 1.74 eV.", "r²SCAN+rVV10": 1.86, "HSE06-D3(BJ)": 1.71, "rev-vdW-DF2": 1.45, "RPBE": 0.48}, {"member": "1", "note": "F* + AlCl(CH₃)₂ → Cl* + AlF(CH₃)₂. Al goes to a bridging F of the same Zn atom. The Al–F bond is already made at the path's start, and its forming may have a barrier. In r²SCAN+rVV10 this path's own products lie 1.2 eV above the saddle. DFT also followed a path whose top lies 0.13 eV lower. It's on the prepared surface, which can rebuild to a lower form. In r²SCAN+rVV10 it is the leaving molecule's desorption (with any later settling of the surface), after the exchange, from the most strongly bound state that a separate search found, into which no path was calculated. Along the path alone it's 1.76 eV. Its own record lists a doubt.", "r²SCAN+rVV10": 1.92, "HSE06-D3(BJ)": 1.76, "rev-vdW-DF2": 1.5, "RPBE": 0.45}], "agreement": {"margin": 0.03, "all methods but RPBE": {"on_each_member's_sign": {"agree": 2, "disagree": 0}, "on_each_pair's_order": {"agree": 1, "disagree": 0}}, "all methods": {"on_each_member's_sign": {"agree": 2, "disagree": 0}, "on_each_pair's_order": {"agree": 0, "disagree": 0, "too_close_to_tell": 1}}, "HSE06-D3(BJ) against r²SCAN+rVV10": {"on_each_member's_sign": {"agree": 2, "disagree": 0}, "on_each_pair's_order": {"agree": 1, "disagree": 0}, "mean_difference": -0.155, "mean_absolute_difference_as_percent_of_the_mean_size": 8.2, "mean_absolute_difference_in_changes_between_members_as_percent_of_their_mean_size": 16.7}, "rev-vdW-DF2 against r²SCAN+rVV10": {"on_each_member's_sign": {"agree": 2, "disagree": 0}, "on_each_pair's_order": {"agree": 1, "disagree": 0}, "mean_difference": -0.415, "mean_absolute_difference_as_percent_of_the_mean_size": 22.0, "mean_absolute_difference_in_changes_between_members_as_percent_of_their_mean_size": 16.7}, "RPBE against r²SCAN+rVV10": {"on_each_member's_sign": {"agree": 2, "disagree": 0}, "on_each_pair's_order": {"agree": 0, "disagree": 0, "too_close_to_tell": 1}, "mean_difference": -1.43, "mean_absolute_difference_as_percent_of_the_mean_size": 75.4, "mean_absolute_difference_in_changes_between_members_as_percent_of_their_mean_size": 150.0}}}, {"quantity": "the saddle's energy from the gas, in eV", "methods_and_checks": ["A model of a step in thermal atomic layer etching. Materials and reagents are varied systematically, so this pair needn't be a known or workable etch. A star marks what is bound to the surface. Each gas is the one written molecule, though some would condense or form dimers, as those of Al and Ga do strongly. Plane-wave PAW DFT on slabs in the DFT code, with no zero-point terms. A learned potential proposed the structures, r²SCAN+rVV10 converged them, and any other method is a single point on those. This sort missed our check against the temperatures at which chlorosilanes begin to exchange Cl for F on fluoride powders, which tests only an order. Over 14 cases, the path's highest point over the free reagent in r²SCAN+rVV10 put 16 of 22 like pairs (73%) in the measured order, where the mark was 75% and chance gives 50%. No other reagent or sort of surface was tested. Si(CH₃)₄, which doesn't react, lay above SiCl₄ on 5 of the 5 fluorides that have both values, where the mark was 5 of 6. No single step's measured barrier was found. RPBE has no dispersion term, so can put a state that dispersion binds, as it does a large adsorbed molecule, far too high. The methods' agreement is therefore also counted without it. A search with twice the effort and another seed led DFT to a highest saddle or a product over 0.1 eV lower in 8 of 28 repeated cases (by up to 1.19 eV), and to another sort of outcome in 3. On bare oxides alone, it found a lower one in 4 of 7. "], "members": [{"member": "0", "note": "F* + AlCl(CH₃)₂ → Cl* + AlF(CH₃)₂. Al goes to a bridging F of the same Zn atom. The Al–F bond is already made at the path's start, and its forming may have a barrier. In r²SCAN+rVV10 this path's own products lie 1.3 eV above the saddle. It's on the prepared surface, which can rebuild to a lower form.", "r²SCAN+rVV10": -2.02, "HSE06-D3(BJ)": -1.9, "rev-vdW-DF2": -1.65, "RPBE": -0.45}, {"member": "1", "note": "F* + AlCl(CH₃)₂ → Cl* + AlF(CH₃)₂. Al goes to a bridging F of the same Zn atom. The Al–F bond is already made at the path's start, and its forming may have a barrier. In r²SCAN+rVV10 this path's own products lie 1.2 eV above the saddle. DFT also followed a path whose top lies 0.13 eV lower. It's on the prepared surface, which can rebuild to a lower form. Its own record lists a doubt.", "r²SCAN+rVV10": -1.88, "HSE06-D3(BJ)": -1.78, "rev-vdW-DF2": -1.52, "RPBE": -0.3}], "agreement": {"margin": 0.03, "all methods but RPBE": {"on_each_member's_sign": {"agree": 2, "disagree": 0}, "on_each_pair's_order": {"agree": 1, "disagree": 0}}, "all methods": {"on_each_member's_sign": {"agree": 2, "disagree": 0}, "on_each_pair's_order": {"agree": 1, "disagree": 0}}, "HSE06-D3(BJ) against r²SCAN+rVV10": {"on_each_member's_sign": {"agree": 2, "disagree": 0}, "on_each_pair's_order": {"agree": 1, "disagree": 0}, "mean_difference": 0.11, "mean_absolute_difference_as_percent_of_the_mean_size": 5.6, "mean_absolute_difference_in_changes_between_members_as_percent_of_their_mean_size": 14.3}, "rev-vdW-DF2 against r²SCAN+rVV10": {"on_each_member's_sign": {"agree": 2, "disagree": 0}, "on_each_pair's_order": {"agree": 1, "disagree": 0}, "mean_difference": 0.365, "mean_absolute_difference_as_percent_of_the_mean_size": 18.7, "mean_absolute_difference_in_changes_between_members_as_percent_of_their_mean_size": 7.1}, "RPBE against r²SCAN+rVV10": {"on_each_member's_sign": {"agree": 2, "disagree": 0}, "on_each_pair's_order": {"agree": 1, "disagree": 0}, "mean_difference": 1.57, "mean_absolute_difference_as_percent_of_the_mean_size": 80.8, "mean_absolute_difference_in_changes_between_members_as_percent_of_their_mean_size": 7.1}}}, {"quantity": "the adsorption energy, in eV", "methods_and_checks": ["A model of a step in thermal atomic layer etching. Materials and reagents are varied systematically, so this pair needn't be a known or workable etch. A star marks what is bound to the surface. Each gas is the one written molecule, though some would condense or form dimers, as those of Al and Ga do strongly. Plane-wave PAW DFT on slabs in the DFT code, with no zero-point terms. A learned potential proposed the structures, r²SCAN+rVV10 converged them, and any other method is a single point on those. This sort missed our check against the temperatures at which chlorosilanes begin to exchange Cl for F on fluoride powders, which tests only an order. Over 14 cases, the path's highest point over the free reagent in r²SCAN+rVV10 put 16 of 22 like pairs (73%) in the measured order, where the mark was 75% and chance gives 50%. No other reagent or sort of surface was tested. Si(CH₃)₄, which doesn't react, lay above SiCl₄ on 5 of the 5 fluorides that have both values, where the mark was 5 of 6. No single step's measured barrier was found. RPBE has no dispersion term, so can put a state that dispersion binds, as it does a large adsorbed molecule, far too high. The methods' agreement is therefore also counted without it. A search with twice the effort and another seed led DFT to a highest saddle or a product over 0.1 eV lower in 8 of 28 repeated cases (by up to 1.19 eV), and to another sort of outcome in 3. On bare oxides alone, it found a lower one in 4 of 7. "], "members": [{"member": "0", "note": "F* + AlCl(CH₃)₂ → Cl* + AlF(CH₃)₂. The gas is bound as an adduct, by its Al to the surface's F. It's on the prepared surface, which can rebuild to a lower form.", "r²SCAN+rVV10": -2.04, "HSE06-D3(BJ)": -1.95, "rev-vdW-DF2": -1.69, "RPBE": -0.59}, {"member": "1", "note": "F* + AlCl(CH₃)₂ → Cl* + AlF(CH₃)₂. The gas is bound as an adduct, by its Al to the surface's F. It's on the prepared surface, which can rebuild to a lower form. Its own record lists a doubt.", "r²SCAN+rVV10": -2.02, "HSE06-D3(BJ)": -1.94, "rev-vdW-DF2": -1.66, "RPBE": -0.49}], "agreement": {"margin": 0.03, "all methods but RPBE": {"on_each_member's_sign": {"agree": 2, "disagree": 0}, "on_each_pair's_order": {"agree": 0, "disagree": 0, "too_close_to_tell": 1}}, "all methods": {"on_each_member's_sign": {"agree": 2, "disagree": 0}, "on_each_pair's_order": {"agree": 0, "disagree": 0, "too_close_to_tell": 1}}, "HSE06-D3(BJ) against r²SCAN+rVV10": {"on_each_member's_sign": {"agree": 2, "disagree": 0}, "on_each_pair's_order": {"agree": 0, "disagree": 0, "too_close_to_tell": 1}, "mean_difference": 0.085, "mean_absolute_difference_as_percent_of_the_mean_size": 4.2, "mean_absolute_difference_in_changes_between_members_as_percent_of_their_mean_size": null}, "rev-vdW-DF2 against r²SCAN+rVV10": {"on_each_member's_sign": {"agree": 2, "disagree": 0}, "on_each_pair's_order": {"agree": 0, "disagree": 0, "too_close_to_tell": 1}, "mean_difference": 0.355, "mean_absolute_difference_as_percent_of_the_mean_size": 17.5, "mean_absolute_difference_in_changes_between_members_as_percent_of_their_mean_size": null}, "RPBE against r²SCAN+rVV10": {"on_each_member's_sign": {"agree": 2, "disagree": 0}, "on_each_pair's_order": {"agree": 0, "disagree": 0, "too_close_to_tell": 1}, "mean_difference": 1.49, "mean_absolute_difference_as_percent_of_the_mean_size": 73.4, "mean_absolute_difference_in_changes_between_members_as_percent_of_their_mean_size": null}}}, {"quantity": "the reaction energy, in eV", "methods_and_checks": ["A model of a step in thermal atomic layer etching. Materials and reagents are varied systematically, so this pair needn't be a known or workable etch. A star marks what is bound to the surface. Each gas is the one written molecule, though some would condense or form dimers, as those of Al and Ga do strongly. Plane-wave PAW DFT on slabs in the DFT code, with no zero-point terms. A learned potential proposed the structures, r²SCAN+rVV10 converged them, and any other method is a single point on those. This sort missed our check against the temperatures at which chlorosilanes begin to exchange Cl for F on fluoride powders, which tests only an order. Over 14 cases, the path's highest point over the free reagent in r²SCAN+rVV10 put 16 of 22 like pairs (73%) in the measured order, where the mark was 75% and chance gives 50%. No other reagent or sort of surface was tested. Si(CH₃)₄, which doesn't react, lay above SiCl₄ on 5 of the 5 fluorides that have both values, where the mark was 5 of 6. No single step's measured barrier was found. RPBE has no dispersion term, so can put a state that dispersion binds, as it does a large adsorbed molecule, far too high. The methods' agreement is therefore also counted without it. A search with twice the effort and another seed led DFT to a highest saddle or a product over 0.1 eV lower in 8 of 28 repeated cases (by up to 1.19 eV), and to another sort of outcome in 3. On bare oxides alone, it found a lower one in 4 of 7. "], "members": [{"member": "0", "note": "F* + AlCl(CH₃)₂ → Cl* + AlF(CH₃)₂. It's on the prepared surface, which can rebuild to a lower form.", "r²SCAN+rVV10": -0.76, "HSE06-D3(BJ)": -0.79, "rev-vdW-DF2": -0.77, "RPBE": -0.63}, {"member": "1", "note": "F* + AlCl(CH₃)₂ → Cl* + AlF(CH₃)₂. It's on the prepared surface, which can rebuild to a lower form. Its own record lists a doubt.", "r²SCAN+rVV10": -0.65, "HSE06-D3(BJ)": -0.7, "rev-vdW-DF2": -0.67, "RPBE": -0.51}], "agreement": {"margin": 0.03, "all methods but RPBE": {"on_each_member's_sign": {"agree": 2, "disagree": 0}, "on_each_pair's_order": {"agree": 1, "disagree": 0}}, "all methods": {"on_each_member's_sign": {"agree": 2, "disagree": 0}, "on_each_pair's_order": {"agree": 1, "disagree": 0}}, "HSE06-D3(BJ) against r²SCAN+rVV10": {"on_each_member's_sign": {"agree": 2, "disagree": 0}, "on_each_pair's_order": {"agree": 1, "disagree": 0}, "mean_difference": -0.04, "mean_absolute_difference_as_percent_of_the_mean_size": 5.7, "mean_absolute_difference_in_changes_between_members_as_percent_of_their_mean_size": 18.2}, "rev-vdW-DF2 against r²SCAN+rVV10": {"on_each_member's_sign": {"agree": 2, "disagree": 0}, "on_each_pair's_order": {"agree": 1, "disagree": 0}, "mean_difference": -0.015, "mean_absolute_difference_as_percent_of_the_mean_size": 2.1, "mean_absolute_difference_in_changes_between_members_as_percent_of_their_mean_size": 9.1}, "RPBE against r²SCAN+rVV10": {"on_each_member's_sign": {"agree": 2, "disagree": 0}, "on_each_pair's_order": {"agree": 1, "disagree": 0}, "mean_difference": 0.135, "mean_absolute_difference_as_percent_of_the_mean_size": 19.1, "mean_absolute_difference_in_changes_between_members_as_percent_of_their_mean_size": 9.1}}}]}